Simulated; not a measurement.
{"formula": "NpSn2S4", "space_group": "Cmmm", "property": "band gap", "method": {"name": "HSE06, without phonons or spin–orbit coupling", "program": "dft", "known_error": "We have no test on such magnets, and in our tests on four magnetic dioxides of actinides HSE06 missed the measured gap by 0.3 eV on average."}, "notes": ["Whether the gap is direct is judged in the zone of the magnetic cell, which is twice as large as the crystal's primitive cell and folds its bands.", "HSE06 with spin–orbit coupling isn't set up here for magnets.", "Spin–orbit coupling, which is left out, splits a partly filled f shell, and may change this gap markedly.", "The remaining notes are on the crystal's structure and ground state.", "A partly filled 5f shell has several states in r²SCAN, and a calculation can end in one that is up to 0.1 eV per atom above the lowest, with another gap and another ranking of the magnetic orders.", "The ground state's moments on neptunium are the spins alone, without the orbital moments that spin–orbit coupling brings. The real moments on neptunium, and their order, may be quite different, or they may vanish.", "r²SCAN puts the filled 5f levels of neptunium too high and the empty ones too low, which can close a gap.", "r²SCAN+rVV10 can give a metal moments that are too large, or that the real one lacks, and can choose the wrong order."], "caution": "The crystal's structure or ground state is in some doubt; see the notes after the results.", "values": {"band_gap_eV": 0.48, "gap_type": "indirect", "least_direct_gap_eV": 0.7, "band_gap_with_spin_orbit_eV": null}, "structure": {"cell": {"a": 8.136, "b": 11.488, "c": 4.061}, "sites": [["Np", "2a", 0, 0, 0], ["Sn", "4f", 0.25, 0.25, 0.5], ["S", "4h", 0.2222, 0, 0.5], ["S", "4i", 0, 0.2352, 0]], "relaxed_in": "r²SCAN+rVV10", "starting_structure": "a calculated one from the Alexandria database"}, "ground_state": {"method": "r²SCAN+rVV10", "program": "dft", "energy_above_hull_meV_per_atom": 112, "band_gap_eV": 0.0, "band_gap_with_spin_orbit_eV": 0.0, "magnetic_order": "antiferromagnetic", "kind_of_order_is_decided_in_this_method": false}, "notes_on_the_results": {"notes": ["The remaining notes are on the crystal's structure and ground state.", "The ground state's bands, in r²SCAN+rVV10, touch or overlap only slightly, and that functional can close a real gap.", "Its orders lie further apart than couplings of spins could put them, mostly by their fillings of the 5f orbitals, so the order is in doubt."]}, "run_times": {"this_property": ["HSE06 single point with band energies, 3 runs (14 atoms, 40 k-points, spin-polarised): from 9.1 min (bands at 5 k-points) to 12 min (bands at 4 k-points) on 32 vCPUs (Intel Xeon), summing to 31 min.", "PBEsol+U single point, with its SCF unconverged (14 atoms, 6 k-points, spin-polarised): 58 s on 4 vCPUs (Intel Xeon).", "PBEsol+U single point, 2 runs (14 atoms, 6 k-points, spin-polarised): 16 s to 3.4 min each on 4 vCPUs (Intel Xeon).", "PBEsol+U search for the lowest filling of the orbitals (14 atoms, 6 k-points, spin-polarised, light settings): 33 s on 4 vCPUs (Intel Xeon).", "Together these used 17 vCPU-hours."]}}